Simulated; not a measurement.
{"formula": "NbGe2", "space_group": "P6_222", "property": "shifts of the vibrations at Γ with pressure", "method": {"name": "harmonic modes at Γ, from force constants by perturbation theory in r²SCAN, in cells with 2% less and more volume, with the shape and atoms relaxed", "program": "The DFT code, with our own scripts for the modes and their slopes", "known_error": "In our only test on a metal, Sb, the slope was nearly twice the measured one, while in 14 insulators without moments, half of 62 measured slopes, all under 10 cm⁻¹ per GPa, were met within 0.4."}, "notes": ["A Grüneisen parameter is −d ln ν/d ln V, and a slope is that times the frequency over the bulk modulus, both at zero pressure and 0 K.", "In our tests, two codes' Grüneisen parameters differed by up to 0.15 for lines above 170 cm⁻¹, and mostly by up to 0.4 for those from 90 to 150, and none under 90 was compared. For a line near 90 cm⁻¹ that pressure softens fast, they were −5.9 and −4.4.", "The k-points can move a metal's low modes far: in our tests a denser mesh raised one by half in one metal, and made a large imaginary one real in another."], "caution": "Some of these results are doubtful; see the notes after them.", "structure": {"cell": {"a": 4.979, "c": 6.776}, "sites": [["Nb", "3c", 0.5, 0, 0], ["Ge", "6i", 0.1633, 0.3266, 0]], "relaxed_in": "r²SCAN", "starting_structure": "a calculated one from the Materials Project"}, "values": {"highest_mode_slope_cm-1_per_GPa": 2.8, "highest_mode_gruneisen_parameter": 1.65, "least_gruneisen_parameter_of_modes_from_50_cm-1": 0.7, "modes": [{"frequency_cm-1": 104, "symmetry": "B2", "allowed_in": "neither Raman nor infrared", "gruneisen_parameter": 0.7, "slope_cm-1_per_GPa": 0.5, "kinetic_energy_and_motion": "Ge 70%, Nb 30%"}, {"frequency_cm-1": 132, "symmetry": "E1", "allowed_in": "Raman and infrared", "gruneisen_parameter": 1.5, "slope_cm-1_per_GPa": 1.3, "kinetic_energy_and_motion": "Ge 85%"}, {"frequency_cm-1": 137, "symmetry": "E2", "allowed_in": "Raman", "gruneisen_parameter": 2.3, "slope_cm-1_per_GPa": 2.0, "kinetic_energy_and_motion": "Ge 77%, Nb 23%; stretches Ge–Ge and Nb–Ge"}, {"frequency_cm-1": 144, "symmetry": "A2", "allowed_in": "infrared", "gruneisen_parameter": 1.9, "slope_cm-1_per_GPa": 1.8, "kinetic_energy_and_motion": "Ge 84%, Nb 16%; stretches Ge–Ge and Nb–Ge"}, {"frequency_cm-1": 146, "symmetry": "E1", "allowed_in": "Raman and infrared", "gruneisen_parameter": 1.7, "slope_cm-1_per_GPa": 1.6, "kinetic_energy_and_motion": "Ge 75%, Nb 25%"}, {"frequency_cm-1": 156, "symmetry": "B1", "allowed_in": "neither Raman nor infrared", "gruneisen_parameter": 1.7, "slope_cm-1_per_GPa": 1.7, "kinetic_energy_and_motion": "Ge 95%"}, {"frequency_cm-1": 169, "symmetry": "B1", "allowed_in": "neither Raman nor infrared", "gruneisen_parameter": 1.9, "slope_cm-1_per_GPa": 2.1, "kinetic_energy_and_motion": "Ge 53%, Nb 47%"}, {"frequency_cm-1": 190, "symmetry": "B2", "allowed_in": "neither Raman nor infrared", "gruneisen_parameter": 2.33, "slope_cm-1_per_GPa": 2.9, "kinetic_energy_and_motion": "Nb 70%, Ge 30%; stretches Nb–Ge"}, {"frequency_cm-1": 193, "symmetry": "E2", "allowed_in": "Raman", "gruneisen_parameter": 1.87, "slope_cm-1_per_GPa": 2.4, "kinetic_energy_and_motion": "Ge 72%, Nb 28%; stretches Ge–Ge and Nb–Ge"}, {"frequency_cm-1": 199, "symmetry": "E1", "allowed_in": "Raman and infrared", "gruneisen_parameter": 2.05, "slope_cm-1_per_GPa": 2.7, "kinetic_energy_and_motion": "Nb 84%, Ge 16%; stretches Nb–Ge"}, {"frequency_cm-1": 205, "symmetry": "A1", "allowed_in": "Raman", "gruneisen_parameter": 1.93, "slope_cm-1_per_GPa": 2.6, "kinetic_energy_and_motion": "Ge 100%; stretches Ge–Ge"}, {"frequency_cm-1": 216, "symmetry": "E2", "allowed_in": "Raman", "gruneisen_parameter": 1.6, "slope_cm-1_per_GPa": 2.3, "kinetic_energy_and_motion": "Ge 83%, Nb 17%; stretches Ge–Ge"}, {"frequency_cm-1": 229, "symmetry": "E1", "allowed_in": "Raman and infrared", "gruneisen_parameter": 1.93, "slope_cm-1_per_GPa": 2.9, "kinetic_energy_and_motion": "Ge 63%, Nb 37%; stretches Nb–Ge"}, {"frequency_cm-1": 250, "symmetry": "B1", "allowed_in": "neither Raman nor infrared", "gruneisen_parameter": 1.9, "slope_cm-1_per_GPa": 3.1, "kinetic_energy_and_motion": "Ge 52%, Nb 48%; stretches Nb–Ge"}, {"frequency_cm-1": 252, "symmetry": "E2", "allowed_in": "Raman", "gruneisen_parameter": 1.7, "slope_cm-1_per_GPa": 2.8, "kinetic_energy_and_motion": "Ge 68%, Nb 32%; stretches Nb–Ge"}, {"frequency_cm-1": 260, "symmetry": "A2", "allowed_in": "infrared", "gruneisen_parameter": 1.65, "slope_cm-1_per_GPa": 2.8, "kinetic_energy_and_motion": "Ge 55%, Nb 45%; stretches Nb–Ge"}], "bulk_modulus_GPa": 153, "percent_change_of_axes_for_1_percent_of_volume": {"a": 0.38, "c": 0.25}}, "ground_state": {"method": "r²SCAN", "program": "dft", "energy_above_hull_meV_per_atom": 0, "magnetic_order": "none"}, "notes_on_the_results": {"notes": ["If it's really a metal, free electrons largely hide the infrared lines.", "A separate calculation of its harmonic spectrum, by frozen waves, found no imaginary mode at its own wavevectors."]}, "run_times": {"this_property": ["r²SCAN relaxation in a fixed cell, 5 runs (9 atoms, 800 k-points): from 7 s (2 steps) to 12 s (3 steps) on 16 vCPUs (AMD EPYC), summing to 48 s.", "r²SCAN DFPT Γ-point phonons with their ground state, 3 runs (9 atoms, 800 k-points): 7.3 to 7.8 min each on 16 vCPUs (AMD EPYC), summing to 23 min.", "Together these used 6.2 vCPU-hours."]}}